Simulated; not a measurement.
{"formula": "Y3Co2B2N3", "space_group": "I4/mmm", "property": "a calculation that gave no result", "of": {"calculation": "magnetocrystalline anisotropy", "settings": {"functional": "r2SCAN", "self-consistent": false}}, "method": {"name": "magnetocrystalline anisotropy, for the crystal as relaxed in r²SCAN", "program": "dft"}, "caution": "The crystal's structure or ground state is in some doubt; see the notes after the results.", "structure": {"cell": {"a": 3.458, "c": 19.902}, "sites": [["Y", "2a", 0, 0, 0], ["Y", "4e", 0, 0, 0.3758], ["Co", "4d", 0, 0.5, 0.25], ["B", "4e", 0, 0, 0.1939], ["N", "2b", 0, 0, 0.5], ["N", "4e", 0, 0, 0.118]], "relaxed_in": "r²SCAN", "starting_structure": "a calculated one from the Alexandria database"}, "ground_state": {"method": "r²SCAN", "program": "dft", "energy_above_hull_meV_per_atom": 0, "magnetic_order": "ferromagnetic", "kind_of_order_is_decided_in_this_method": false}, "notes_on_the_results": {"notes": ["The anisotropy is not settled, since in r²SCAN the moments shrink to 0.07 μB or less, from 0.12 in the ground state.", "The remaining notes are on the crystal's structure and ground state.", "The magnetic order is undecided, since the lowest states are too close to rank with confidence. DFT often gives a metal weak moments that the real one lacks, so this one's may not be real."]}, "run_times": {"this_calculation": ["r²SCAN single point with force-theorem magnetic anisotropy (10 atoms, 392 k-points, spin-polarised): 97 s on 4 vCPUs (AMD EPYC)."]}}